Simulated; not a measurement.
{"formula": "Ba2CrCl6", "space_group": "P2_1/c", "property": "electric field gradients and quadrupole couplings", "method": {"name": "r²SCAN+U+rVV10 (U = 1 eV on Cr)", "program": "dft", "known_error": "In our tests on 74 crystals, none a known magnet or with a U, 83 quadrupole couplings lay typically 10% from the measured ones, but small ones can be far off, and in four salts with nearly degenerate d orbitals Fe's Mössbauer splittings were mostly 1.6 to 3 times too large."}, "notes": ["The gradients are for atoms at rest. Vzz is the tensor's principal value of largest size. A coupling is the size of eQVzz/h, for the isotope's tabulated quadrupole moment Q (Stone, IAEA, INDC(NDS)-0833, 2021). A site's number counts its element's sites in the structure's order.", "The gradients are those of the magnetic state, whose order, uneven filling of the orbitals or slight distortion can give a site a gradient or an asymmetry that the structure's symmetry forbids. Where it makes a site's atoms differ, the largest is given. An NQR line leaves out the hyperfine field of that order, which would split it.", "The remaining notes are on the crystal's structure and ground state.", "In our tests on five chlorides and bromides, the gap in r²SCAN with a U was up to 1.5 eV too narrow.", "r²SCAN+U+rVV10 can choose the wrong magnetic order, or give one to a crystal that really has none."], "caution": "The crystal's structure or ground state is in some doubt; see the notes after the results.", "structure": {"cell": {"a": 6.395, "b": 8.212, "c": 11.278, "beta": 122.89}, "sites": [["Ba", "4e", 0.2902, 0.1111, 0.7366], ["Cr", "2a", 0, 0, 0], ["Cl", "4e", 0.161, 0.0187, 0.2466], ["Cl", "4e", 0.2163, 0.6914, 0.0525], ["Cl", "4e", 0.3597, 0.1514, 0.0409]], "relaxed_in": "r²SCAN+U+rVV10 (U = 1 eV on Cr)", "starting_structure": "a calculated one from the Alexandria database"}, "values": {"sites": {"Ba": {"Vzz_1e21_V_per_m2": 4.45, "asymmetry": 0.16, "isotope": "137Ba", "quadrupole_coupling_size_MHz": 25.4, "highest_NQR_line_MHz": 12.7}, "Cr": {"Vzz_1e21_V_per_m2": -6.15, "asymmetry": 0.13, "isotope": "53Cr", "quadrupole_coupling_size_MHz": 22.3, "highest_NQR_line_MHz": 11.2}, "Cl1": {"Vzz_1e21_V_per_m2": 5.57, "asymmetry": 0.21, "Vzz_axis": "towards a neighbouring Cr", "isotope": "35Cl", "quadrupole_coupling_size_MHz": 11.0, "highest_NQR_line_MHz": 5.54}, "Cl2": {"Vzz_1e21_V_per_m2": -4.49, "asymmetry": 0.38, "Vzz_axis": "at 68° to its shortest bond (to Cr)", "isotope": "35Cl", "quadrupole_coupling_size_MHz": 8.87, "highest_NQR_line_MHz": 4.54}, "Cl3": {"Vzz_1e21_V_per_m2": 5.41, "asymmetry": 0.32, "Vzz_axis": "towards a neighbouring Cr", "isotope": "35Cl", "quadrupole_coupling_size_MHz": 10.7, "highest_NQR_line_MHz": 5.43}}}, "ground_state": {"method": "r²SCAN+U+rVV10", "program": "dft", "energy_above_hull_meV_per_atom": 1, "magnetic_order": "ferromagnetic", "kind_of_order_is_decided_in_this_method": false}, "notes_on_the_results": {"notes": ["By Löwdin's projections, Cl1's p orbital along the axis of Vzz holds 1.78 electrons, and the two across it 1.86 each on average; Cl2's p orbital along the axis of Vzz holds 1.90 electrons, and the two across it 1.82 each on average; Cl3's p orbital along the axis of Vzz holds 1.78 electrons, and the two across it 1.85 each on average. These counts move charge from anions to cations, so they compare only between sites with like neighbours, and to about 0.03 electron. In our tests an imbalance of under 0.2 electron followed the gradient poorly.", "The remaining notes are on the crystal's structure and ground state.", "The magnetic order is undecided, since the lowest states are too close to rank with confidence.", "The electrons with a U may settle in several states, and this is the lowest that a search found in this cell."]}, "run_times": {"this_property": ["r²SCAN+U+rVV10 single point with electric field gradients (18 atoms, 96 k-points, spin-polarised): 57 s on 16 vCPUs (Intel Xeon).", "r²SCAN+U+rVV10 single point (18 atoms, 96 k-points, spin-polarised): 69 s on 16 vCPUs (Intel Xeon).", "Together these used 34 vCPU-minutes."]}}